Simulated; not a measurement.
{"material": "amorphous Mg₀.₆Al₀.₄O₁.₀₃N₀.₁₁ on GaN", "family": "amorphous insulators on GaN and silicon carbide", "design": {"channel": "GaN", "host": "Mg", "guest": "Al", "share": 0.4, "nitrogen": 0.1}, "what": "one cell of amorphous Mg₀.₆Al₀.₄O₁.₀₃N₀.₁₁", "formula": "Al24Mg36N6O63", "method": "Quenched from the melt with the learned potential PET-MAD, which also gave the vibrations, and relaxed with its cell in r²SCAN (our DFT code). The gap with vibrations is from one snapshot, so its difference from the gap at rest is noisy. A gap is at Γ. It passes over one filled level for every 20 anions, and up to as many empty ones that are spread over fewer than ten atoms. The optical permittivity is from r²SCAN in VASP.", "check_against_measurements": {"summary": "Barriers for holes were compared with 18 photoemission values from three groups, mostly of simple oxides on GaN. A change of insulator within one group's values was 0.63 eV off, against 1.03 eV for predicting no change, but among the metal oxides alone it was hardly better than predicting no change. Barriers for electrons failed the same check (1.6 eV off, no better than no change), and oxynitrides, the interface's own dipole and the other properties are unchecked.", "properties": {"barrier for holes": {"bar": "missed, with an error in a change of 0.63 eV, where 0.5 was allowed and predicting no change gives 1.03", "least_change_taken_as_resolved": "0.65 eV"}}, "failed": {"barrier for electrons": "an error in a change of 1.63 eV, against a bar of 0.50 and 1.60 for predicting no change"}}, "known_limit": "Against 12 measured cases on GaN and SiC, ten of this method's conduction edges were within about 0.8 eV, as often high as low. MgO's was about 3 eV too low, and that of an oxide of Al and Ti 1.5 eV too high. So a change in the barrier for electrons between insulators was no better than predicting none.", "caveats": ["By our own rule, a cell is partly crystallised if its cations' strongest Bragg peak is over half a perfect crystal's. Glassy ones have 0.15 to 0.4 of it, and some lie between.", "The hybrid's gaps of these glasses can miss those of real films by about 2 eV either way. Silica's is 9.9 eV against a measured 8.9 (Afanas'ev and Stesmans, 2000), and MgO's barriers on GaN are 2.3 eV for holes and 0.1 for electrons, against a measured 1.2 and 2.8 (Supardan and colleagues, 2019)."], "quench_ps": 13.8, "partly_crystallised": false, "density_g_cm3": 2.791, "optical_permittivity_zz": 2.807, "gap_ev": {"r2scan": 3.493, "hse06": 4.407, "dielectric_dependent_pbe0": 6.07, "dielectric_dependent_pbe0_with_vibrations": 5.773}, "cations": {"Al": {"anions_around": 4.083, "median_bond_angstrom": 1.789}, "Mg": {"anions_around": 4.611, "median_bond_angstrom": 2.033}}, "largest_force_left_ev_angstrom": 0.05, "structure_from_learned_potential": {"lattice_angstrom": [[11.581, 0.0, 0.0], [0.0, 11.581, 0.0], [0.0, 0.0, 11.581]], "sites_fractional": [["N", 0.0052, 0.7654, 0.5196], ["Al", 0.6667, 0.3472, 0.8328], ["Mg", 0.457, 0.6332, 0.1924], ["O", 0.7339, 0.5528, 0.0574], ["O", 0.9797, 0.2379, 0.1223], ["Al", 0.2553, 0.4637, 0.6293], ["Mg", 0.6806, 0.2998, 0.3872], ["Al", 0.8282, 0.5259, 0.9324], ["N", 0.2065, 0.5615, 0.3657], ["O", 0.2408, 0.3764, 0.7531], ["Mg", 0.4839, 0.7969, 0.3955], ["Al", 0.0013, 0.4621, 0.1138], ["Mg", 0.7024, 0.2153, 0.6127], ["O", 0.4694, 0.6109, 0.3636], ["O", 0.5312, 0.8484, 0.8176], ["O", 0.0042, 0.0252, 0.1151], ["O", 0.5599, 0.6448, 0.7278], ["Mg", 0.3944, 0.0746, 0.0248], ["Mg", 0.6109, 0.0892, 0.2376], ["O", 0.027, 0.6037, 0.1893], ["Al", 0.9514, 0.7673, 0.8886], ["O", 0.8163, 0.8772, 0.4096], ["O", 0.9673, 0.0157, 0.7121], ["O", 0.6414, 0.5076, 0.5489], ["O", 0.2102, 0.9264, 0.6108], ["Al", 0.5227, 0.0821, 0.5112], ["Mg", 0.7006, 0.8419, 0.8405], ["O", 0.0118, 0.2212, 0.6142], ["Mg", 0.8232, 0.0723, 0.8226], ["Mg", 0.0932, 0.0999, 0.7995], ["O", 0.5942, 0.2577, 0.2351], ["O", 0.6725, 0.0108, 0.8666], ["O", 0.2427, 0.3485, 0.5251], ["Al", 0.9517, 0.0892, 0.578], ["Mg", 0.2335, 0.798, 0.0715], ["O", 0.1412, 0.9823, 0.9144], ["Mg", 0.7123, 0.8331, 0.2786], ["O", 0.4735, 0.1399, 0.8815], ["O", 0.9932, 0.0188, 0.4498], ["Al", 0.2996, 0.0485, 0.6347], ["Al", 0.9721, 0.8739, 0.4132], ["O", 0.3527, 0.9015, 0.0144], ["Mg", 0.1438, 0.722, 0.4183], ["Al", 0.9476, 0.2881, 0.2601], ["O", 0.3021, 0.7408, 0.4791], ["O", 0.6442, 0.3329, 0.9851], ["O", 0.503, 0.4721, 0.1385], ["Mg", 0.3723, 0.2828, 0.8328], ["Mg", 0.7308, 0.6247, 0.744], ["Mg", 0.1636, 0.2657, 0.6446], ["O", 0.5564, 0.0388, 0.0856], ["Al", 0.3083, 0.56, 0.9853], ["Mg", 0.0524, 0.8703, 0.6527], ["Al", 0.3264, 0.8233, 0.6088], ["O", 0.7432, 0.4742, 0.8182], ["Al", 0.5298, 0.013, 0.7871], ["O", 0.6303, 0.737, 0.459], ["O", 0.8952, 0.9126, 0.9157], ["Mg", 0.5099, 0.4525, 0.968], ["O", 0.0512, 0.2959, 0.3625], ["O", 0.89, 0.4238, 0.2178], ["O", 0.4438, 0.6146, 0.9345], ["O", 0.0567, 0.7541, 0.7824], ["Mg", 0.1227, 0.4054, 0.8823], ["O", 0.2768, 0.1747, 0.0815], ["Mg", 0.8066, 0.7345, 0.5189], ["O", 0.9598, 0.4871, 0.4852], ["Al", 0.022, 0.9422, 0.9957], ["Al", 0.1827, 0.6631, 0.7756], ["O", 0.1492, 0.4253, 0.1568], ["Mg", 0.2959, 0.331, 0.1273], ["Al", 0.9828, 0.7513, 0.1723], ["O", 0.8033, 0.0955, 0.5451], ["O", 0.3814, 0.523, 0.5724], ["Mg", 0.7118, 0.9551, 0.5608], ["O", 0.7439, 0.2285, 0.7804], ["N", 0.9587, 0.4471, 0.9657], ["O", 0.3614, 0.3411, 0.3036], ["O", 0.1853, 0.5743, 0.8982], ["N", 0.2887, 0.6431, 0.1219], ["O", 0.5368, 0.7929, 0.2273], ["O", 0.6247, 0.4501, 0.3239], ["O", 0.7906, 0.3369, 0.5127], ["O", 0.7821, 0.5945, 0.3998], ["O", 0.5595, 0.2362, 0.4966], ["Mg", 0.1164, 0.1545, 0.0513], ["Mg", 0.3887, 0.2725, 0.4667], ["O", 0.2322, 0.146, 0.7233], ["Mg", 0.0023, 0.6083, 0.5943], ["Mg", 0.2904, 0.9093, 0.8508], ["Mg", 0.5764, 0.7744, 0.6203], ["O", 0.0633, 0.2295, 0.9], ["O", 0.6609, 0.8163, 0.0169], ["O", 0.8401, 0.6012, 0.6287], ["Mg", 0.5109, 0.8687, 0.0761], ["Mg", 0.924, 0.5466, 0.3317], ["O", 0.8079, 0.1326, 0.0066], ["O", 0.5934, 0.0552, 0.6459], ["O", 0.3375, 0.4056, 0.9776], ["O", 0.05, 0.8157, 0.2905], ["O", 0.3863, 0.9866, 0.7389], ["Mg", 0.6873, 0.4173, 0.1447], ["O", 0.7326, 0.822, 0.6658], ["Mg", 0.1911, 0.3853, 0.3668], ["Mg", 0.7251, 0.9719, 0.035], ["Al", 0.876, 0.1087, 0.1463], ["Al", 0.7984, 0.4934, 0.527], ["O", 0.4602, 0.8738, 0.5495], ["O", 0.5207, 0.3797, 0.7899], ["Mg", 0.9594, 0.3243, 0.4994], ["N", 0.8226, 0.6846, 0.8972], ["Al", 0.7538, 0.7025, 0.0449], ["O", 0.0475, 0.7922, 0.0345], ["Al", 0.1856, 0.5686, 0.2125], ["Al", 0.3405, 0.5965, 0.4424], ["Mg", 0.914, 0.2743, 0.9645], ["Al", 0.4569, 0.7136, 0.8183], ["N", 0.3129, 0.7502, 0.7557], ["O", 0.3715, 0.1094, 0.5155], ["O", 0.6117, 0.0206, 0.3998], ["O", 0.1528, 0.5715, 0.656], ["O", 0.7678, 0.0002, 0.2009], ["Al", 0.5025, 0.3799, 0.259], ["O", 0.8353, 0.1899, 0.2854], ["Mg", 0.6239, 0.1605, 0.9679], ["O", 0.8323, 0.7526, 0.1677], ["Mg", 0.5226, 0.4948, 0.6615], ["Al", 0.6231, 0.5822, 0.4145], ["Mg", 0.8145, 0.0482, 0.3767]]}, "structure_after_r2scan": {"lattice_angstrom": [[11.059, 0.185, 0.105], [0.185, 12.222, -0.072], [0.105, -0.072, 11.513]], "sites_fractional": [["N", 0.0074, 0.7663, 0.5052], ["Al", 0.6875, 0.3592, 0.8296], ["Mg", 0.4649, 0.6289, 0.1987], ["O", 0.7406, 0.5637, 0.0546], ["O", 0.9746, 0.2295, 0.1181], ["Al", 0.2485, 0.4558, 0.6324], ["Mg", 0.7048, 0.2837, 0.3876], ["Al", 0.8411, 0.5286, 0.9296], ["N", 0.2068, 0.562, 0.3779], ["O", 0.2286, 0.367, 0.7524], ["Mg", 0.5109, 0.8446, 0.3971], ["Al", 0.01, 0.462, 0.1155], ["Mg", 0.7024, 0.2203, 0.6095], ["O", 0.4765, 0.5872, 0.3624], ["O", 0.5153, 0.8203, 0.8889], ["O", 0.9963, 0.023, 0.1118], ["O", 0.5686, 0.6564, 0.7267], ["Mg", 0.3844, 0.0703, 0.0174], ["Mg", 0.5785, 0.0775, 0.2282], ["O", 0.0298, 0.5978, 0.1888], ["Al", 0.957, 0.7722, 0.8867], ["O", 0.8152, 0.8627, 0.3786], ["O", 0.948, 0.0046, 0.6852], ["O", 0.6343, 0.5034, 0.5443], ["O", 0.2137, 0.9355, 0.634], ["Al", 0.5243, 0.0807, 0.5113], ["Mg", 0.6918, 0.8416, 0.8541], ["O", 0.0299, 0.198, 0.5941], ["Mg", 0.8316, 0.1078, 0.8517], ["Mg", 0.0811, 0.078, 0.7805], ["O", 0.5347, 0.2265, 0.1712], ["O", 0.6855, 0.0075, 0.843], ["O", 0.2441, 0.3493, 0.524], ["Al", 0.9547, 0.0822, 0.5527], ["Mg", 0.2304, 0.8039, 0.1157], ["O", 0.1411, 0.9828, 0.9083], ["Mg", 0.7183, 0.8431, 0.233], ["O", 0.487, 0.1731, 0.8962], ["O", 0.9898, 0.0043, 0.4274], ["Al", 0.3188, 0.0421, 0.6629], ["Al", 0.9749, 0.8665, 0.3921], ["O", 0.3302, 0.9082, 0.0424], ["Mg", 0.1553, 0.7228, 0.4092], ["Al", 0.9469, 0.2837, 0.2562], ["O", 0.311, 0.7386, 0.4854], ["O", 0.6947, 0.3473, 0.9864], ["O", 0.503, 0.4663, 0.1305], ["Mg", 0.3233, 0.2551, 0.8617], ["Mg", 0.745, 0.6306, 0.7451], ["Mg", 0.1848, 0.2469, 0.6372], ["O", 0.5427, 0.0212, 0.0744], ["Al", 0.3014, 0.5703, 0.9947], ["Mg", 0.0462, 0.8673, 0.6425], ["Al", 0.3223, 0.8241, 0.6102], ["O", 0.7688, 0.4786, 0.8063], ["Al", 0.5432, 0.0684, 0.7982], ["O", 0.6197, 0.7358, 0.4737], ["O", 0.8952, 0.9074, 0.9147], ["Mg", 0.4987, 0.4497, 0.9588], ["O", 0.0549, 0.2937, 0.3574], ["O", 0.8939, 0.4184, 0.2137], ["O", 0.4399, 0.6004, 0.9288], ["O", 0.0564, 0.7614, 0.77], ["Mg", 0.136, 0.4461, 0.8766], ["O", 0.2616, 0.1932, 0.0232], ["Mg", 0.8017, 0.7481, 0.5107], ["O", 0.9635, 0.4805, 0.4821], ["Al", 0.0235, 0.9378, 0.9952], ["Al", 0.1844, 0.6703, 0.7707], ["O", 0.1551, 0.4273, 0.175], ["Mg", 0.2855, 0.325, 0.1185], ["Al", 0.9965, 0.7391, 0.1645], ["O", 0.796, 0.0948, 0.5338], ["O", 0.3761, 0.5241, 0.5853], ["Mg", 0.7542, 0.9853, 0.6619], ["O", 0.7463, 0.235, 0.7739], ["N", 0.9729, 0.4415, 0.9666], ["O", 0.3572, 0.3334, 0.2966], ["O", 0.1816, 0.5985, 0.9012], ["N", 0.2894, 0.6461, 0.1335], ["O", 0.5363, 0.7896, 0.2276], ["O", 0.6388, 0.393, 0.2951], ["O", 0.795, 0.3388, 0.5208], ["O", 0.7703, 0.5783, 0.3853], ["O", 0.5671, 0.2194, 0.4724], ["Mg", 0.0965, 0.1402, 0.0215], ["Mg", 0.3913, 0.2664, 0.4561], ["O", 0.2375, 0.1439, 0.7466], ["Mg", 0.0064, 0.6104, 0.5767], ["Mg", 0.3058, 0.8951, 0.869], ["Mg", 0.5756, 0.7889, 0.6272], ["O", 0.9877, 0.1717, 0.8868], ["O", 0.6855, 0.8291, 0.0377], ["O", 0.8341, 0.6121, 0.6074], ["Mg", 0.5051, 0.8598, 0.0628], ["Mg", 0.9257, 0.5386, 0.3278], ["O", 0.7801, 0.136, 0.0213], ["O", 0.5934, 0.0808, 0.6505], ["O", 0.3099, 0.4198, 0.978], ["O", 0.0778, 0.8086, 0.2717], ["O", 0.4077, 0.9982, 0.7824], ["Mg", 0.7043, 0.4395, 0.1461], ["O", 0.7333, 0.8293, 0.6787], ["Mg", 0.1916, 0.3903, 0.3641], ["Mg", 0.7135, 0.9858, 0.0271], ["Al", 0.8664, 0.1091, 0.1505], ["Al", 0.7966, 0.4916, 0.5221], ["O", 0.4534, 0.8945, 0.566], ["O", 0.5382, 0.3983, 0.7973], ["Mg", 0.9719, 0.3219, 0.5044], ["N", 0.8349, 0.6814, 0.8961], ["Al", 0.7642, 0.7038, 0.0428], ["O", 0.055, 0.7931, 0.0306], ["Al", 0.1931, 0.5652, 0.2233], ["Al", 0.3469, 0.5952, 0.4532], ["Mg", 0.8923, 0.2858, 0.9749], ["Al", 0.4577, 0.7041, 0.8281], ["N", 0.3183, 0.7527, 0.7528], ["O", 0.3685, 0.1194, 0.5408], ["O", 0.5736, 0.0053, 0.3843], ["O", 0.1449, 0.5649, 0.6695], ["O", 0.7553, 0.0073, 0.202], ["Al", 0.5031, 0.3581, 0.2343], ["O", 0.8292, 0.1897, 0.2892], ["Mg", 0.611, 0.2041, 0.0182], ["O", 0.8434, 0.7403, 0.1678], ["Mg", 0.5253, 0.5068, 0.6734], ["Al", 0.6173, 0.5959, 0.429], ["Mg", 0.7924, 0.0276, 0.3756]]}, "run_times": ["r²SCAN and HSE06 on the channel's crystal in our DFT code (4 atoms): 11 s on 16 vCPUs (Intel Xeon).", "melt, quench and vibrations of the glass with PET-MAD, 6 runs (129 atoms): 2,549 to 3,671 s each on 4 vCPUs (AMD EPYC).", "r²SCAN relaxation of the glass in our DFT code, 6 runs (129 atoms): 149 to 691 s each on 16 vCPUs (Intel Xeon).", "levels of the glass in our DFT code, once with HSE06 and twice with dielectric-dependent PBE0, 6 runs (129 atoms): 318 to 436 s each on 16 vCPUs (Intel Xeon).", "melt and quench of the insulator on the channel with PET-MAD, 10 runs (316 atoms): 1,097 to 2,435 s each on 16 vCPUs (AMD EPYC, Intel Xeon).", "r²SCAN relaxation of the stack in our DFT code, 10 runs (406 atoms): 398 to 680 s each on 16 vCPUs (Intel Xeon)."]}